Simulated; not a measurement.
{"formula": "Ba3PdAu3", "space_group": "Imm2", "property": "optical response and colour of a metal", "method": {"name": "r²SCAN", "program": "dft", "known_error": "In our tests on 21 metals, its reflectance near 633 nm missed the measured one by 4 percentage points in the median, but by 19 to 28 in copper, TiN and AuAl₂, and in an earlier test by 38 in VN."}, "notes": ["The spectrum is that of independent particles, without local fields or spin–orbit coupling. The free electrons' damping isn't calculated, but taken as 0.1 eV. The transitions between bands are smeared by 0.1 eV, and their lifetimes, which would smooth peaks and dips, are left out.", "A reflectance is a flat surface's at normal incidence, and the colour is that of its mirror reflection in daylight. They and ε are means over polarisations. The film is free-standing and has that mean ε, and the sunlight is AM1.5G. The sphere is far smaller than the wavelength, and a value for a range is a mean over photon energy.", "r²SCAN puts the filled d bands of Au too high, so any transitions from them begin too low, in a true metal by some tenths of an eV.", "The lowest plasmon is taken as the first energy at which ε₁ rises through zero with an ε₂ under 2, or under 5 if that zero is sharp. The strongest peak of energy loss can lie far higher."], "values": {"unscreened_plasma_energy_of_free_electrons_eV": 2.83, "least_unscreened_plasma_energy_over_polarisations_eV": 2.59, "polarisation_of_plasmon_and_onset": "along b", "lowest_plasmon_eV": 7.29, "interband_onset_eV": null, "reflectance_percent": {"450 nm": 36, "550 nm": 42, "633 nm": 42, "650 nm": 42}, "permittivity_at_633_nm": {"ε1": 1.6, "ε2": 11}, "interband_ε2": {"0.5 eV": 31, "0.75 eV": 27, "1 eV": 23, "1.25 eV": 13, "1.5 eV": 8.3, "2 eV": 11, "3 eV": 7.1, "5 eV": 4.8}, "colour_CIELAB": {"L*": 71, "a*": -3, "b*": 6, "C*": 7}, "sunlight_absorbed_by_an_opaque_piece_percent": 53, "daylight_through_a_10_nm_film_percent": 40, "width_of_hyperbolic_range_eV": 0.0, "absorption_of_a_small_sphere_in_water_um2_per_um3": {"400 to 700 nm": 23, "700 to 1350 nm": 11}, "mean_interband_ε2_from_800_to_2500_nm": 20}, "structure": {"cell": {"a": 4.405, "b": 4.744, "c": 20.732}, "sites": [["Ba", "2a", 0, 0, 0], ["Ba", "2a", 0, 0, 0.3633], ["Ba", "2b", 0, 0.5, 0.1759], ["Pd", "2b", 0, 0.5, 0.6113], ["Au", "2a", 0, 0, 0.5373], ["Au", "2a", 0, 0, 0.8266], ["Au", "2b", 0, 0.5, 0.7418]], "relaxed_in": "r²SCAN", "starting_structure": "a calculated one from the Alexandria database"}, "ground_state": {"method": "r²SCAN", "program": "dft", "energy_above_hull_meV_per_atom": 12, "magnetic_order": "none"}, "notes_on_the_results": {"notes": ["The free electrons' plasma energy is 2.83 eV (2.7 along a, 3.1 along b and 2.6 along c). The plasmon is given for light polarised along b, where the crystal conducts best. That polarisation's ε₁ first rises through zero at 1.57 eV, but with an ε₂ of 11 that is too damped to count as a plasmon. The lowest zero that is sharp, or has little loss, is the plasmon at 7.29 eV. By axis, the lowest plasmons are: 7.98 eV (a zero at 1.38 eV is too damped) along a, 7.29 eV (a zero at 1.57 eV is too damped) along b and 7.15 eV (a zero at 1.57 eV is too damped) along c.", "Up to 8 eV, the mean ε₂ of the transitions between bands has a local peak of 11 at 1.9 eV. For light polarised along b, the ε₂ of the transitions between bands is already over 1 at 0.3 eV, the lowest energy that is looked at, so no onset is given. A clear window, in which it stays under 1 just above the plasmon, is looked for only where the plasmon lies under 5 eV.", "At 633 nm, by axis, ε is 5.2 + 8.3i along a, 0.89 + 12i along b and −1.3 + 13i along c. Depending on the polarisation, it reflects 33% along a, 44% along b and 49% along c, a contrast of 16 points.", "Between 0.5 and 5 eV, a small sphere of it in water absorbs with its most prominent peak at 1.47 eV, where its cross-section for each volume is 15 μm² per μm³ and ε is −3.5 + 9.4i for the polarisation that absorbs most. By 5 eV that cross-section has risen further, to 78. The sphere's plasmon needs ε₁ near −3.5 and a small ε₂.", "From 2.58 eV to 5.69 eV, ε₁ is negative for one polarisation and positive for another, and that is the widest of several such stretches. But to count as hyperbolic it has to be larger in size than ε₂ in both, and no such range is 0.05 eV wide. Within that stretch it comes nearest at 3.52 eV, where ε is 2.7 + 5.0i along a, −2.4 + 7.0i along b and −0.76 + 5.2i along c."]}, "run_times": {"this_property": ["r²SCAN single point with independent-particle optics (7 atoms, 320 k-points, 160-point k-mesh for the optics, 133 bands, k·p interpolation between the k-points): 1.9 min on 4 vCPUs (AMD EPYC)."]}}